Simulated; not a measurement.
{"formula": "PbIBr", "space_group": "Pnma", "property": "dielectric response", "method": {"name": "r²SCAN perturbation theory for the field, and r²SCAN+rVV10 finite displacements for the vibrations, at 0 K", "program": "dft", "known_error": "In our tests of r²SCAN on salts of Pb or Bi, without spin–orbit coupling, the static permittivity was typically 17% from the measured one and up to 68% (12 crystals), and no electronic permittivity under 10 was compared with a measurement."}, "notes": ["The indices and the reflectance, at normal incidence, hold well below the gap and above the vibrations, and the polarisability is by Clausius and Mossotti's relation. A single permittivity is a mean over directions, and the single index and the reflectance follow from the mean electronic permittivity. The principal indices are listed lowest first, and the birefringence is their spread.", "Tensors have x along a and y in the plane of a and b, and a Born tensor is that of the atom at its site's listed position, with a row for each direction of the field.", "The listed frequencies are harmonic, at Γ and transverse, with each degenerate set given once. Stability away from Γ wasn't calculated.", "The remaining notes are on the crystal's structure and ground state.", "Without spin–orbit coupling, the gap in r²SCAN+rVV10 of a halide of Tl or Pb is typically about 10% too narrow.", "With spin–orbit coupling a gap in r²SCAN+rVV10 is usually too narrow, so it needn't be nearer the real one than the gap without."], "structure": {"cell": {"a": 8.664, "b": 4.443, "c": 10.485}, "sites": [["Pb", "4c", 0.1639, 0.25, 0.1546], ["I", "4c", 0.0004, 0.25, 0.6708], ["Br", "4c", 0.3428, 0.25, 0.4464]], "relaxed_in": "r²SCAN+rVV10", "starting_structure": "a calculated one from the Materials Project"}, "values": {"static_permittivity": 38.3, "electronic_permittivity": 6.44, "ionic_permittivity": 31.9, "refractive_index": 2.54, "principal_refractive_indices": [2.451, 2.502, 2.658], "birefringence": 0.207, "reflectance_below_the_gap": 0.189, "electronic_polarisability_Å3_per_formula_unit": 15.5, "static_permittivity_tensor": [[21.3, 0, 0], [0, 56.6, 0], [0, 0, 37.1]], "electronic_permittivity_tensor": [[6.26, 0, 0], [0, 7.06, 0], [0, 0, 6.01]], "born_charges_e": [{"site": "Pb", "mean": 3.85, "tensor": [[3.5, 0, 0.1], [0, 4.47, 0], [0.8, 0, 3.57]]}, {"site": "I", "mean": -1.87, "tensor": [[-1.79, 0, 0.72], [0, -2.62, 0], [0.66, 0, -1.21]]}, {"site": "Br", "mean": -1.98, "tensor": [[-1.71, 0, 0], [0, -1.85, 0], [0.53, 0, -2.37]]}], "infrared_active_frequencies_cm-1": [33, 34, 43, 58, 61, 80, 87, 94, 101, 101, 130, 135], "permittivity_that_each_adds": [8.31, 1.73, 16.4, 2.12, 0.09, 1.27, 0.63, 0.09, 0.64, 0.42, 0.06, 0.11], "other_optical_frequencies_cm-1": [24, 27, 31, 31, 51, 51, 55, 57, 67, 68, 78, 78, 88, 89, 102, 103, 103, 107, 116, 125, 128], "highest_polar_longitudinal_frequency_cm-1": 145}, "ground_state": {"method": "r²SCAN+rVV10", "program": "dft", "energy_above_hull_meV_per_atom": 0, "magnetic_order": "none"}, "notes_on_the_results": {"notes": ["Of the 31.9 that the ions add to the mean permittivity, 16.4 comes from the vibration at 43 cm⁻¹ (kinetic energy 49% Pb, 39% I and 12% Br) and 8.31 from that at 33 cm⁻¹ (72% Pb and 18% I). The polar vibrations' mean frequency, weighted by what each adds and taken over inverse squares, is 41 cm⁻¹.", "The lowest optical vibration's kinetic energy is 96% Pb, and the highest one's 87% Br and 11% Pb.", "The structure's symmetry forbids piezoelectricity."]}, "run_times": {"this_property": ["r²SCAN+rVV10 finite-difference Γ-point phonons with their ground state (12 atoms, 40 k-points): 65 s on 16 vCPUs (Intel Xeon).", "r²SCAN DFPT permittivity and Born charges with their ground state (12 atoms, 40 k-points, further k-points of its own for the field's response): 29 s on 4 vCPUs (AMD EPYC 9R05).", "Together these used 19 vCPU-minutes."]}}